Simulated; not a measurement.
{"formula": "NpH2Cl8", "space_group": "C2/m", "property": "effective masses", "method": {"name": "r²SCAN+rVV10 without spin–orbit coupling or phonons, as the bare bands' conductivity masses, averaged over each edge's carriers at 300 K", "program": "The DFT code and BoltzTraP2 26.3.1", "known_error": "We have no test on magnets or on crystals of molecules or on bands as narrow as its electrons' and holes', whose masses depend strongly on the functional, and whose real carriers often hop as small polarons."}, "notes": ["A carrier's mass is the harmonic mean over directions.", "The distance to the next band is the least at one k-point, among the states within 0.1 eV of the edge.", "A density-of-states mass is that of one band with both spins which would hold as many carriers.", "The moments are held in their order, which a real crystal may have lost at 300 K. Another order, even of nearly the same energy, can halve or double a heavy mass.", "Values are capped at 50 mₑ. A heavier mass is only rough, and the interpolation's noise can make it far too light.", "In reality an actinide's 5f bands are much changed by spin–orbit coupling and by correlation, which are left out, so the figures for any edge that is made of them are only a rough guide.", "Coordinates of k are in the reciprocal axes of the conventional cell.", "The remaining notes are on the crystal's structure and ground state.", "A partly filled 5f shell has several states in r²SCAN, and a calculation can end in one that is up to 0.1 eV per atom above the lowest, with another gap and another ranking of the magnetic orders.", "The ground state's moments on neptunium are the spins alone, without the orbital moments that spin–orbit coupling brings. The real moments on neptunium, and their order, may be quite different, or they may vanish.", "r²SCAN puts the filled 5f levels of neptunium too high and the empty ones too low, so the real gap may be much wider than r²SCAN's, as it was by 1.5 to 2 eV in our tests of three dioxides.", "With spin–orbit coupling a gap in r²SCAN+rVV10 is usually too narrow, so it needn't be nearer the real one than the gap without.", "r²SCAN+rVV10 can choose the wrong magnetic order, or give one to a crystal that really has none."], "caution": "Some of these results are doubtful; see the notes after them.", "structure": {"cell": {"a": 11.807, "b": 7.345, "c": 6.384, "beta": 89.13}, "sites": [["Np", "2a", 0, 0, 0], ["H", "4i", 0.2771, 0, 0.2837], ["Cl", "4i", 0.1239, 0, 0.6907], ["Cl", "4i", 0.3769, 0, 0.3616], ["Cl", "8j", 0.1188, 0.2351, 0.158]], "relaxed_in": "r²SCAN+rVV10", "starting_structure": "a calculated one from the Alexandria database"}, "values": {"electron_mass_mₑ": 19, "electron_masses_by_direction_mₑ": {"along b": 12, "at 2° from a": 18, "at 2° from the normal to the ab plane": "over 50"}, "electron_density_of_states_mass_mₑ": 15, "effective_density_of_conduction_states_at_300_K_per_cm3": 1.4e+21, "conduction_bottom_at": "zone-boundary point k = (0.5, 0.5, 0)", "distance_to_the_next_conduction_band_of_its_spin_eV": 0.0, "distance_to_the_conduction_bottom_of_the_other_spin_eV": 0.22, "hole_mass_mₑ": 3.2, "hole_masses_by_direction_mₑ": {"along b": 1.4, "at 6° from [101]": 5.9, "at 22° from the normal to the ab plane": 16}, "hole_density_of_states_mass_mₑ": 3.8, "effective_density_of_valence_states_at_300_K_per_cm3": 1.9e+20, "valence_top_at": "zone-boundary point k = (0, 0, 0.5)", "distance_to_the_next_valence_band_of_its_spin_eV": 0.07, "distance_to_the_valence_top_of_the_other_spin_eV": 0.02}, "ground_state": {"method": "r²SCAN+rVV10", "program": "dft", "energy_above_hull_meV_per_atom": 22, "magnetic_order": "ferromagnetic", "kind_of_order_is_decided_in_this_method": false}, "notes_on_the_results": {"notes": ["Electrons, whose edge lies at the zone-boundary point k = (0.5, 0.5, 0): 12.4 mₑ along b, 17.8 at 2° from a and 50 at 2° from the normal to the ab plane, with a harmonic mean of 19.2. Their density-of-states mass, that of one band with both spins which would hold as many carriers as all their valleys do, is 14.9 mₑ. At the edge's own wavevector, the next band of its spin lies 0.05 eV higher. Among the states within 0.1 eV of the edge, that vertical distance falls to zero. The other spin's edge lies about 0.22 eV higher.", "HSE06 puts the conduction bottom at zone-boundary point k = (1, 0, 0), so the electrons' masses may differ from these.", "A check of the slopes at some points suggests that the interpolation makes the electrons about 8% too heavy.", "The remaining notes are on the crystal's structure and ground state.", "The magnetic order is undecided, since the lowest states are too close to rank with confidence."]}, "run_times": {"this_property": ["r²SCAN+rVV10 single point with band energies, 5 runs (11 atoms, 6×6×6 k-mesh, spin-polarised): from 27 s (bands at 84 k-points) to 82 s (bands at 320 k-points) on 16 vCPUs, summing to 3.9 min.", "BoltzTraP2, band interpolation and Boltzmann transport (11 atoms, 20 bands, 399 irreducible k-points): 8 s on 4 vCPUs (AMD EPYC).", "Together these used 62 vCPU-minutes."]}}